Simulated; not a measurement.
{"formula": "CsAg2I3", "space_group": "Pnma", "property": "spin–orbit splittings at the band edges", "method": {"name": "r²SCAN with spin–orbit coupling", "program": "dft", "known_error": "In our tests on 11 semiconductors with no atom heavier than tellurium, r²SCAN's split-off energies were typically 5% under the measured ones (in Carrier and Wei, arXiv:cond-mat/0403409), while its gaps are usually too narrow, and its spin splittings have had only one test against measurement (Sakano et al., arXiv:1205.3005)."}, "notes": ["The bands, and so the gap, were made self-consistent with spin–orbit coupling, with no atom moved.", "The crystal has an inversion, which with time reversal keeps every level twofold, so no band's spins are split.", "The remaining notes are on the crystal's structure and ground state.", "r²SCAN+rVV10 puts Cu's and Ag's filled d levels too high, so such a compound's gap is typically 1 to 2 eV too narrow, and can close.", "With spin–orbit coupling a gap in r²SCAN+rVV10 is usually too narrow, so it needn't be nearer the real one than the gap without."], "caution": "Some of these results are doubtful; see the notes after them.", "values": {"r²SCAN_gap_without_the_coupling_eV": 2.81, "r²SCAN_gap_with_the_coupling_eV": 2.56, "valence_top_at": "Γ", "conduction_bottom_at": "Γ", "valence_spin_splitting_meV": 0, "valence_spin_splitting_coefficient_α_eV_Å": 0, "conduction_spin_splitting_meV": 0, "conduction_spin_splitting_coefficient_α_eV_Å": 0}, "structure": {"cell": {"a": 13.632, "b": 5.891, "c": 11.509}, "sites": [["Cs", "4c", 0.1859, 0.25, 0.0364], ["Ag", "8d", 0.0072, 0.0012, 0.3302], ["I", "4c", 0.1185, 0.25, 0.5123], ["I", "4c", 0.3314, 0.25, 0.745], ["I", "4c", 0.4038, 0.25, 0.3379]], "relaxed_in": "r²SCAN+rVV10", "starting_structure": "a measured one from the Crystallography Open Database"}, "ground_state": {"method": "r²SCAN+rVV10", "program": "dft", "energy_above_hull_meV_per_atom": 0, "magnetic_order": "none"}, "notes_on_the_results": {"notes": ["Without the coupling, the valence edge at Γ has three levels within 65 meV. With it, the second pair of levels there lies 46 meV lower than the first, and the third 277 meV lower. The closest fit to one threefold level has a split-off energy of 249 meV. That doesn't count as a value, since without the coupling another level lies only 107 meV beyond them, and may be among those pairs.", "Without the coupling, the conduction edge isn't a threefold level that lies clear of the other bands, so it gets no split-off energy.", "The remaining notes are on the crystal's structure and ground state.", "The crystal's relaxation moved far from the starting structure.", "The ground state's band edges weren't searched for again with spin–orbit coupling, so its gap with that may be too wide."]}, "run_times": {"this_property": ["r²SCAN single point (24 atoms, 12 k-points): 23 s on 4 vCPUs (AMD EPYC).", "r²SCAN single point (24 atoms, 48 k-points): 20 s on 16 vCPUs (AMD EPYC).", "r²SCAN single point with band energies, 2 runs (24 atoms, 12 k-points): 12 s (bands at 8 k-points) and 29 s (bands at 39 k-points) on 16 vCPUs (AMD EPYC).", "r²SCAN+SOC single point with band energies (24 atoms, 12 k-points, with a search for the band edges over many further k-points): 45 s on 16 vCPUs (AMD EPYC).", "Together these used 30 vCPU-minutes."]}}